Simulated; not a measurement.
{"formula": "ZrGeO4", "space_group": "I4_1/a", "property": "the thermal expansion, the Grüneisen parameter, and the volume and bulk modulus when warm", "method": {"name": "quasi-harmonic phonons, starting from the crystal as relaxed in r²SCAN", "program": "The DFT code; the learned potential PET-OMAD; the learned potential PET-MAD; the learned potential PET-OMat", "settings": {"functional": "r2SCAN", "axes": false}, "run_in": "r²SCAN", "by_quantity": ["bulk modulus: r²SCAN, Reuss's bound at 300 K", "Grüneisen parameter: r²SCAN, quasi-harmonic to first order, at 300 K", "heat capacity: r²SCAN, quasi-harmonic to first order, at constant pressure, with the electrons' part, if any, at 300 K", "linear thermal expansion: r²SCAN, quasi-harmonic to first order, at 300 K; a mean over directions", "mean linear thermal expansion: r²SCAN, quasi-harmonic to first order; a mean over directions"], "in_general": "Phonons at a few wavevectors are calculated with the crystal pulled and pushed, after relaxing it in the chosen functional. Grüneisen's relation gives the expansion, at the volume of 0 K. Further anharmonicity and magnetic disorder are left out. For 50 simple crystals at 300 K, PBEsol and r²SCAN were typically 5–10% off measurement, and one time in ten a quarter off (Adachi, 2009; Corruccini and Gniewek, 1961; others). The DFT code gives the forces and stresses. Our own scripts take the compliance and the phonons by finite differences, and sum over the modes. Learned potentials, on structures that they relaxed, usually guide the choice of wavevectors and swelling.", "caveats": ["Learned potentials only chose its wavevectors and screened its stability.", "This first-order formula was chosen here over the full quasi-harmonic one because it matched measured expansions better, and this crystal may have been among those compared."]}, "caution": "Some of these results are doubtful; see the notes after them.", "structure": {"origin_choice": 2, "cell": {"a": 4.872, "c": 10.595}, "sites": [["Zr", "4a", 0, 0.25, 0.125], ["Ge", "4b", 0, 0.25, 0.625], ["O", "16f", 0.172, 0.0166, 0.2935]], "relaxed_in": "r²SCAN", "starting_structure": "a measured one from the Crystallography Open Database"}, "values": {"mean_linear_thermal_expansion_at_300_K_by_r²SCAN_in_10⁻⁶/K": 4.8, "mean_linear_thermal_expansion_from_300_to_1000_K_by_r²SCAN_in_10⁻⁶/K": 6.2, "mean_Grüneisen_parameter_at_300_K_by_r²SCAN": 1.13, "thermal_pressure_coefficient_at_300_K_by_r²SCAN_in_MPa/K": 3.18, "Reuss_bulk_modulus_at_300_K_by_r²SCAN_in_GPa": "216.7 (and 225.1 at 0 K without vibrations)", "heat_capacity_at_constant_pressure_at_300_K_by_r²SCAN_in_J/(K·mol_of_atoms)": 18.0, "volume_at_300_K_with_vibrations_by_r²SCAN_in_Å³_per_atom": "10.57 (and 10.48 without them)", "mean_linear_thermal_expansion_at_300_K_in_the_full_quasi-harmonic_approximation_by_r²SCAN_in_10⁻⁶/K": 4.9, "share_of_the_positive_part_of_the_expansion_at_300_K_that_modes_with_a_negative_Grüneisen_parameter_cancel_by_r²SCAN_in_%": 0}, "notes_on_the_results": {"notes": ["Thermal expansion, quasi-harmonic to first order, in the DFT code with r²SCAN. The phonons are frozen waves at one special wavevector, in a supercell of 24 atoms, with the crystal pulled and pushed by up to 0.8%. The wavevectors were chosen by the learned potentials PET-OMAD and PET-MAD, which give 5.4 and 4.9 × 10⁻⁶/K for the mean coefficient, on structures that the potentials relaxed and DFT didn't. In our tests such a set typically missed a denser one's mean coefficient by 1%, and one time in ten by 4%.", "At 300 K the mean linear coefficient is 4.8 × 10⁻⁶/K. The mean coefficient is 1.4 at 100 K, 3.5 at 200 K, 5.6 at 400 K, 6.0 at 500 K, 6.5 at 700 K, 6.7 at 1000 K and 6.8 at 1300 K, and averages 6.2 from 300 to 1000 K. The modes and the stiffness are kept as at 0 K, so a real crystal's coefficient usually rises further when hot.", "At 300 K the coefficient is the mean Grüneisen parameter, 1.13, times the heat capacity, 2.82 J/(K cm³), over three times the bulk modulus, 218.8 GPa by Reuss's bound, all at the volume that zero-point motion gives at 0 K. The first two multiply to the thermal pressure coefficient, by which the pressure rises at fixed volume: 3.18 MPa/K. The full quasi-harmonic approximation, which lets the crystal soften as it swells and here, as a simplification, takes each frequency as a straight line in the strain, gives 4.9 × 10⁻⁶/K, and in insulators tends to overshoot.", "The lowest third of the modes, at 193 cm⁻¹ on average and with 35% of their kinetic energy on O, have a Grüneisen parameter of 0.83, and add 1.5 × 10⁻⁶/K to the mean coefficient. For the middle third (374 cm⁻¹, 74% on O) those are 1.43 and 2.2, and for the highest (669 cm⁻¹, 91% on O) 1.22 and 1.1. In our test, a finer set of wavevectors typically moved such a parameter by under 0.1, but by up to 0.4, and a frequency by up to 6%. No mode at these wavevectors has a negative Grüneisen parameter.", "Zero-point motion changes the static crystal's volume by +0.65%, and warming to 300 K by a further +0.22%, which makes 10.57 Å³ per atom. That takes the bulk modulus from the static crystal's 225.1 GPa to 216.7. The heat capacity at 300 K is 17.9 J/(K·mol of atoms) at constant volume, and 18.0 at constant pressure.", "The calculated modes' frequencies follow, in cm⁻¹ at the volume of 0 K, with each one's Grüneisen parameter under an even pressure in brackets. At q = (1/2, 1/2, 0): 2 × 135 (1.18), 2 × 146 (1.13), 2 × 178 (0.80), 2 × 187 (0.88), 2 × 241 (0.50), 2 × 272 (0.45), 2 × 285 (1.16), 2 × 300 (1.40), 2 × 363 (1.42), 2 × 382 (1.20), 2 × 428 (1.90), 2 × 488 (1.60), 2 × 518 (1.13), 2 × 538 (1.15), 2 × 677 (1.40), 2 × 710 (1.35), 2 × 782 (1.17), 2 × 789 (1.18). Here q is in the reciprocal axes of the conventional cell.", "In DFT the crystal is stable at the wavevectors that were calculated, near the volume that zero-point motion gives it, and hasn't been tested elsewhere. It is stable throughout the zone in the learned potentials PET-OMAD, PET-MAD and PET-OMat, on structures that the potentials relaxed and DFT didn't. Left out are defects, melting and other changes of phase, and any anharmonicity beyond the modes' shift with strain."], "on_the_method": {"caveats": ["The wavevectors were chosen by the learned potentials PET-OMAD and PET-MAD, which give 5.4 and 4.9 × 10⁻⁶/K for the mean coefficient, on structures that the potentials relaxed and DFT didn't. In our tests such a set typically missed a denser one's mean coefficient by 1%, and one time in ten by 4%.", "For the middle third (374 cm⁻¹, 74% on O) those are 1.43 and 2.2, and for the highest (669 cm⁻¹, 91% on O) 1.22 and 1.1. In our test, a finer set of wavevectors typically moved such a parameter by under 0.1, but by up to 0.4, and a frequency by up to 6%."]}}, "run_times": {"this_calculation": ["The learned potential PET-OMAD, relaxation, and quasi-harmonic phonons in supercells (12-atom unit cell): 83 s on 4 vCPUs (AMD EPYC).", "The learned potential PET-MAD, relaxation, and quasi-harmonic phonons in supercells (12-atom unit cell): 1.9 min on 4 vCPUs (AMD EPYC).", "The learned potential PET-OMat, relaxation, and quasi-harmonic phonons in supercells (12-atom unit cell): 79 s on 4 vCPUs (AMD EPYC).", "r²SCAN single point, 32 runs: from 13 s (12 atoms, 200 k-points) to 65 s (24 atoms, 48 k-points) on 4 vCPUs (Intel Xeon), summing to 22 min.", "Together these used 1.8 vCPU-hours."]}}